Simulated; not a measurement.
{"formula": "Sr2RhTaO6", "space_group": "I4/m", "property": "Seebeck coefficient against doping and temperature", "of": {"carriers": "electrons"}, "method": {"name": "Boltzmann equation at a constant relaxation time, on r²SCAN's bands with spin–orbit coupling", "program": "The DFT code and BoltzTraP2 26.3.1", "known_error": "In our only tests with gaps over 1 eV in r²SCAN, on three oxides and TiCoSb, whose gaps reach 2.2 eV, it fell short of all 14 measured coefficients, typically by a third."}, "notes": ["BoltzTraP2 interpolated the bands from 425 k-points that symmetry leaves distinct, and misses further points near the edges by about 1 meV.", "Each mass is that of one parabolic band with as many electrons and the same conductivity or Seebeck coefficient.", "While one sign of carrier conducts, the coefficient depends on how the relaxation time changes with energy, and not on its length. The second set of values has scattering in proportion to the density of states, which in doped crystals missed measurements by more, nearly always falling short, and sometimes had the wrong sign.", "Doping only moves the Fermi level in the static crystal's bands, which is crude at 10²¹ per cm³. Phonon drag and polarons are left out, and whether the crystal can be so doped or so heated isn't calculated.", "The remaining notes are on the crystal's structure and ground state.", "In our tests on compounds of Rh, Ir, Pd, Pt or Au with oxygen or a halogen, the gap in r²SCAN was typically 30 to 50% narrower than HSE06's, which may itself be too wide."], "caution": "Some of these results are doubtful; see the notes after them.", "values": {"net_doping_per_cm3": [1e+18, 1e+19, 1e+20, 1e+21], "seebeck_coefficient_microvolt_per_K": {"300 K": [-552, -354, -160, -58], "600 K": [-636, -438, -245, -100], "900 K": [-695, -498, -303, -134]}, "seebeck_coefficient_with_scattering_by_density_of_states_microvolt_per_K": {"300 K": [-535, -337, -141, -19], "600 K": [-591, -393, -195, -43], "900 K": [-634, -436, -240, -73]}, "seebeck_coefficient_by_axis_microvolt_per_K": {"a": {"300 K": [-551, -353, -158, -45], "600 K": [-626, -428, -233, -83], "900 K": [-678, -481, -286, -117]}, "c": {"300 K": [-1028, -830, -599, -125], "600 K": [-882, -682, -467, -175], "900 K": [-844, -648, -443, -203]}}, "conductivity_over_relaxation_time_1e18_per_ohm_m_s": {"300 K": [0.059, 0.58, 5.7, 46], "600 K": [0.053, 0.53, 5.2, 45], "900 K": [0.049, 0.48, 4.8, 42]}, "conductivity_over_relaxation_time_by_axis_1e18_per_ohm_m_s": {"a": {"300 K": [0.088, 0.87, 8.5, 59], "600 K": [0.077, 0.77, 7.4, 55], "900 K": [0.066, 0.65, 6.4, 50]}, "c": {"300 K": [0.00039, 0.0041, 0.07, 22], "600 K": [0.0063, 0.065, 0.79, 24], "900 K": [0.014, 0.15, 1.6, 26]}}, "undoped_seebeck_coefficient_microvolt_per_K": {"900 K": -647}, "undoped_seebeck_coefficient_with_scattering_by_density_of_states_microvolt_per_K": {"900 K": -854}, "undoped_seebeck_coefficient_by_axis_microvolt_per_K": {"a": {"900 K": -730}, "c": {"900 K": -160}}, "undoped_conductivity_over_relaxation_time_1e18_per_ohm_m_s": {"900 K": 0.0025}, "undoped_conductivity_over_relaxation_time_by_axis_1e18_per_ohm_m_s": {"a": {"900 K": 0.0032}, "c": {"900 K": 0.0011}}, "undoped_carriers_of_each_sign_per_cm3": {"900 K": 4.3e+16}, "fermi_level_above_the_conduction_band_bottom_eV": {"300 K": [-0.11, -0.05, 0.02, 0.2], "600 K": [-0.27, -0.15, -0.02, 0.19], "900 K": [-0.45, -0.27, -0.08, 0.16]}, "conductivity_mass_in_electron_masses": {"300 K": [0.48, 0.48, 0.49, 0.61], "600 K": [0.53, 0.53, 0.54, 0.63], "900 K": [0.58, 0.58, 0.59, 0.67]}, "seebeck_mass_in_electron_masses": {"300 K": [1.6, 1.6, 1.4, 2.0], "600 K": [1.5, 1.5, 1.5, 1.8], "900 K": [1.6, 1.6, 1.6, 1.7]}, "highest_power_factor_over_relaxation_time_1e10_W_per_m_K2_s": {"300 K": 16, "600 K": 45, "900 K": 76}, "doping_at_that_power_factor_per_cm3": {"300 K": 9e+20, "600 K": 8e+20, "900 K": 9e+20}, "seebeck_coefficient_at_that_power_factor_microvolt_per_K": {"300 K": -61, "600 K": -109, "900 K": -142}, "with_a_coefficient_of_at_least_100_microvolt_per_K": {"highest_power_factor_over_relaxation_time_1e10_W_per_m_K2_s": {"300 K": 15}, "doping_at_that_power_factor_per_cm3": {"300 K": 9e+19}, "seebeck_coefficient_at_that_power_factor_microvolt_per_K": {"300 K": -166}}, "gap_of_these_bands_eV": 1.51}, "structure": {"cell": {"a": 5.593, "c": 8.001}, "sites": [["Sr", "4d", 0, 0.5, 0.25], ["Rh", "2a", 0, 0, 0], ["Ta", "2b", 0, 0, 0.5], ["O", "4e", 0, 0, 0.2534], ["O", "8h", 0.2157, 0.2913, 0]], "relaxed_in": "r²SCAN", "starting_structure": "a calculated one, made by putting other elements into a structure from the Materials Project or the Crystallography Open Database and relaxing it with the learned potential PET-OMat"}, "ground_state": {"method": "r²SCAN", "program": "dft", "energy_above_hull_meV_per_atom": 0, "magnetic_order": "none"}, "notes_on_the_results": {"notes": ["The bands have a gap of 1.51 eV, against a gap of 1.56 eV without spin–orbit coupling.", "Within 0.3 eV of their bottom, the conduction bands have minima at Γ (one valley) and at Γ (one valley, 0.23 eV higher).", "The undoped values hang on the gap, and the coefficient above all on the assumption that electrons and holes have the same relaxation time. At 900 K they hold only for a perfect crystal, since a real one's defects can outnumber so few carriers. At 900 K the coefficient can be tens of μV/K off, since the sums count no state over 18 kT from the Fermi level. At 300 and 600 K the gap is too wide for the sums to give them.", "The values without an axis are for grains of all orientations side by side. It can conduct under 5% as well along c as it does at best, so the coefficient there is of little use.", "The highest power factor is sought among the dopings of 10¹⁷ to 10²¹ per cm³ that give the coefficient the carriers' own sign, and leave the Fermi level within 0.5 eV of the gap. At 300 K its coefficient is under 100 μV/K in size, so the carriers' own conduction of heat would leave a poor thermoelectric."]}, "run_times": {"this_property": ["r²SCAN+SOC single point with band energies, 3 runs (10 atoms, 4×4×4 k-mesh): from 6 s (bands at 48 k-points) to 21 s (bands at 201 k-points) on 16 vCPUs (AMD EPYC), summing to 44 s.", "BoltzTraP2, band interpolation and Boltzmann transport (10 atoms, 5 bands, 425 irreducible k-points): 5 s on 4 vCPUs (Intel Xeon).", "BoltzTraP2, band interpolation and search for valleys (10 atoms, 5 bands, 425 irreducible k-points): 3 s on 4 vCPUs (Intel Xeon).", "Together these used 12 vCPU-minutes."]}}